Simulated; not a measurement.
{"formula": "Sc3Ni8Ge", "space_group": "R3m", "property": "electric field gradients and quadrupole couplings", "method": {"name": "r²SCAN", "program": "our DFT code", "known_error": "In our tests on 74 crystals, 83 quadrupole couplings of various elements lay typically 10% from the measured ones, and within 25% four times in five, though small ones can be far off."}, "notes": ["The gradients are for atoms at rest. Vzz is the tensor's principal value of largest size. A coupling is the size of eQVzz/h, for the isotope's tabulated quadrupole moment Q (Stone, IAEA, INDC(NDS)-0833, 2021). A site's number counts its element's sites in the structure's order.", "The gradient at Ni1, Ni2, Ni3 and Ni4 is less sure than the known error says. In our repeats of gradients over 0.3 × 10²¹ V/m² that passed our other checks, our DFT code's and VASP's sizes differed by over a quarter at 17 of 48 sites of Ni and 12 of 44 of Ir, against 4% of all others."], "caution": "Some of these results are doubtful; see the notes after them.", "values": {"sites": {"Sc1": {"Vzz_1e21_V_per_m2": 0.1, "asymmetry": 0.0, "Vzz_axis": "along c (towards a neighbouring Sc)", "isotope": "45Sc", "quadrupole_coupling_size_MHz": 0.51, "highest_NQR_line_MHz": 0.109}, "Sc2": {"Vzz_1e21_V_per_m2": -0.45, "asymmetry": 0.0, "Vzz_axis": "along c (towards a neighbouring Sc)", "isotope": "45Sc", "quadrupole_coupling_size_MHz": 2.4, "highest_NQR_line_MHz": 0.514}, "Sc3": {"Vzz_1e21_V_per_m2": 1.49, "asymmetry": 0.0, "Vzz_axis": "along c (towards a neighbouring Ge)", "isotope": "45Sc", "quadrupole_coupling_size_MHz": 7.92, "highest_NQR_line_MHz": 1.7}, "Ni1": {"Vzz_1e21_V_per_m2": -4.58, "asymmetry": 0.0, "isotope": "61Ni", "quadrupole_coupling_size_MHz": 17.9, "highest_NQR_line_MHz": 8.97}, "Ni2": {"Vzz_1e21_V_per_m2": -3.64, "asymmetry": 0.0, "isotope": "61Ni", "quadrupole_coupling_size_MHz": 14.3, "highest_NQR_line_MHz": 7.13}, "Ni3": {"Vzz_1e21_V_per_m2": -4.39, "asymmetry": 0.02, "isotope": "61Ni", "quadrupole_coupling_size_MHz": 17.2, "highest_NQR_line_MHz": 8.59}, "Ni4": {"Vzz_1e21_V_per_m2": -4.98, "asymmetry": 0.21, "isotope": "61Ni", "quadrupole_coupling_size_MHz": 19.5, "highest_NQR_line_MHz": 9.82}, "Ge": {"Vzz_1e21_V_per_m2": -0.06, "asymmetry": 0.0, "isotope": "73Ge", "quadrupole_coupling_size_MHz": 0.287, "highest_NQR_line_MHz": 0.048}}}, "structure": {"cell": {"a": 4.814, "c": 23.431}, "sites": [["Sc", "3a", 0, 0, 0], ["Sc", "3a", 0, 0, 0.1288], ["Sc", "3a", 0, 0, 0.5141], ["Ni", "3a", 0, 0, 0.3161], ["Ni", "3a", 0, 0, 0.8166], ["Ni", "9b", 0.1659, 0.8341, 0.4005], ["Ni", "9b", 0.1674, 0.8326, 0.9], ["Ge", "3a", 0, 0, 0.6417]], "relaxed_in": "r²SCAN", "starting_structure": "a calculated one from the Alexandria database"}, "ground_state": {"method": "r²SCAN", "program": "our DFT code", "energy_above_hull_meV_per_atom": 69, "magnetic_order": "none"}, "notes_on_the_results": {"notes": ["At Sc1, a coarser mesh of k-points changes the gradient by 6%.", "At Ni1, Ni2, Ni3, Ni4 and Ge, a coarser mesh of k-points may change the gradient by up to a quarter, or by 0.04 × 10²¹ V/m² where it is small."]}, "run_times": {"this_property": ["Our DFT code, r²SCAN single point with electric field gradients (12 atoms, 1,323 k-points): 22 s on 16 vCPUs (AMD EPYC).", "Our DFT code, r²SCAN single point with electric field gradients (12 atoms, 700 k-points): 83 s on 4 vCPUs (Intel Xeon).", "Together these used 11 vCPU-minutes."]}}